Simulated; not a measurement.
{"formula": "Ca2ScGaS5", "space_group": "Cmc2_1", "property": "spin–orbit splittings at the band edges", "method": {"name": "r²SCAN with spin–orbit coupling", "program": "dft", "known_error": "In our tests on 11 semiconductors with no atom heavier than tellurium, r²SCAN's split-off energies were typically 5% under the measured ones (in Carrier and Wei, arXiv:cond-mat/0403409), while its gaps are usually too narrow, and its spin splittings have had only one test against measurement (Sakano et al., arXiv:1205.3005)."}, "notes": ["The bands, and so the gap, were made self-consistent with spin–orbit coupling, with no atom moved.", "Coordinates of k are in the reciprocal axes of the conventional cell.", "The remaining notes are on the crystal's structure and ground state.", "The gap in r²SCAN is typically 20 to 30% too narrow, by our tests."], "caution": "Some of these results are doubtful; see the notes after them.", "structure": {"cell": {"a": 3.762, "b": 16.899, "c": 11.946}, "sites": [["Ca", "4a", 0, 0.1141, 0], ["Ca", "4a", 0, 0.1299, 0.3563], ["Sc", "4a", 0, 0.2108, 0.6486], ["Ga", "4a", 0, 0.4425, 0.2409], ["S", "4a", 0, 0.0482, 0.6309], ["S", "4a", 0, 0.289, 0.0045], ["S", "4a", 0, 0.3119, 0.3007], ["S", "4a", 0, 0.3567, 0.6725], ["S", "4a", 0, 0.497, 0.9045]], "relaxed_in": "r²SCAN", "starting_structure": "a calculated one from the Alexandria database"}, "values": {"r²SCAN_gap_without_the_coupling_eV": 2.12, "r²SCAN_gap_with_the_coupling_eV": 2.11, "valence_top_at": "Γ", "conduction_bottom_at": "zone-boundary point k = (0, 1, 0)", "valence_spin_splitting_meV": 0, "valence_spin_splitting_coefficient_α_eV_Å": 0.06, "conduction_spin_splitting_meV": 0, "conduction_spin_splitting_coefficient_α_eV_Å": "under 0.05"}, "ground_state": {"method": "r²SCAN", "program": "dft", "energy_above_hull_meV_per_atom": 31, "magnetic_order": "none"}, "notes_on_the_results": {"notes": ["Without the coupling, the valence edge at Γ has three levels within 143 meV. With it, the second pair of levels there lies 62 meV lower than the first, and the third 166 meV lower. The closest fit to one threefold level has a split-off energy of 76 meV. That doesn't count as a value, since without the coupling another level lies only 285 meV beyond them, and may be among those pairs.", "Without the coupling, the conduction edge isn't a threefold level that lies clear of the other bands, so it gets no split-off energy.", "Spins at the valence edge: the band's two branches lie within 1 meV of each other. Near Γ they part by 2αk, with a linear coefficient α of 0.06 eV Å along [0 1 0], under 0.05 along [1 0 0], and next to nothing at right angles to both. The spins mix Rashba's pattern with Dresselhaus's. Their component along any one axis makes up at most 88% of their squared length, with each direction of k weighted by its splitting squared. But the spin–orbit field that splits the branches keeps less to one axis than the spins do, since they follow it more fully along some axes than along others. The field's share, which is the largest α² over the sum of α² along α's three principal axes, is 83%, and counts as the overall share. Rashba's pattern makes up 17% of the spins' squared length, with the same weights.", "Spins at the conduction edge: the band's two branches lie within 1 meV of each other. Near the zone-boundary point k = (0, 1, 0) they have no splitting that is linear in k, or one with a coefficient under 0.05 eV Å. The fit gives about 0.008, which is too small to be resolved here."]}, "run_times": {"this_property": ["r²SCAN+SOC single point with band energies (18 atoms, 24 k-points, with a search for the band edges over many further k-points): 1.7 min on 16 vCPUs (AMD EPYC)."]}}